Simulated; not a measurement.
{"formula": "BaHg2(BO3)2", "space_group": "P-1", "property": "spin–orbit splittings at the band edges", "method": {"name": "r²SCAN with spin–orbit coupling", "program": "dft", "known_error": "In our tests on 11 semiconductors with no atom heavier than tellurium, r²SCAN's split-off energies were typically 5% under the measured ones (in Carrier and Wei, arXiv:cond-mat/0403409), while its gaps are usually too narrow, and its spin splittings have had only one test against measurement (Sakano et al., arXiv:1205.3005)."}, "notes": ["The bands, and so the gap, were made self-consistent with spin–orbit coupling, with no atom moved.", "The crystal has an inversion, which with time reversal keeps every level twofold, so no band's spins are split.", "Coordinates of k are in the reciprocal axes of the conventional cell.", "The remaining notes are on the crystal's structure and ground state.", "The gap in r²SCAN is typically 20 to 30% too narrow, by our tests."], "values": {"r²SCAN_gap_without_the_coupling_eV": 1.76, "r²SCAN_gap_with_the_coupling_eV": 1.75, "valence_top_at": "zone-boundary point k = (0, 0.5, 0)", "conduction_bottom_at": "Γ", "valence_spin_splitting_meV": 0, "valence_spin_splitting_coefficient_α_eV_Å": 0, "conduction_spin_splitting_meV": 0, "conduction_spin_splitting_coefficient_α_eV_Å": 0}, "structure": {"cell": {"a": 5.097, "b": 5.333, "c": 7.217, "alpha": 72.02, "beta": 70.93, "gamma": 63.23}, "sites": [["Ba", "1a", 0, 0, 0], ["Hg", "2i", 0.2393, 0.1934, 0.4045], ["B", "2i", 0.3931, 0.3829, 0.7205], ["O", "2i", 0.162, 0.3739, 0.6597], ["O", "2i", 0.3568, 0.6214, 0.7697], ["O", "2i", 0.3574, 0.8706, 0.2507]], "relaxed_in": "r²SCAN", "starting_structure": "a calculated one from the Alexandria database"}, "ground_state": {"method": "r²SCAN", "program": "dft", "energy_above_hull_meV_per_atom": 80, "magnetic_order": "none"}, "notes_on_the_results": {"notes": ["Without the coupling, neither edge is a threefold level that lies clear of the other bands, so no split-off energy is given."]}, "run_times": {"this_property": ["r²SCAN+SOC single point with band energies (11 atoms, 75 k-points, with a search for the band edges over many further k-points): 25 s on 16 vCPUs (Intel Xeon)."]}}